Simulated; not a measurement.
{"formula": "W3Rh5", "space_group": "Cmmm", "property": "electric field gradients and quadrupole couplings", "method": {"name": "r²SCAN", "program": "dft", "known_error": "In our tests on 74 crystals, 83 quadrupole couplings of various elements lay typically 10% from the measured ones, and within 25% four times in five, though small ones can be far off."}, "notes": ["The gradients are for atoms at rest. Vzz is the tensor's principal value of largest size. A site's number counts its element's sites in the structure's order.", "Spin–orbit coupling is left out, which can move the gradients at and beside W. In our tests it moved some heavy elements' by next to nothing, and Bi's in Bi₂Se₃ by over half.", "We haven't compared a gradient at W1 and W2 with measurement, so the known error doesn't cover it."], "caution": "Some of these results are doubtful; see the notes after them.", "structure": {"cell": {"a": 7.72, "b": 7.766, "c": 3.839}, "sites": [["W", "2a", 0, 0, 0], ["W", "4h", 0.2541, 0, 0.5], ["Rh", "2b", 0.5, 0, 0], ["Rh", "4e", 0.25, 0.25, 0], ["Rh", "4j", 0, 0.2464, 0.5]], "relaxed_in": "r²SCAN", "starting_structure": "a calculated one from the Alexandria database"}, "values": {"sites": {"W1": {"Vzz_1e21_V_per_m2": 6.8, "asymmetry": 0.26}, "W2": {"Vzz_1e21_V_per_m2": 3.92, "asymmetry": 0.29}, "Rh1": {"Vzz_1e21_V_per_m2": 1.39, "asymmetry": 0.95, "Vzz_axis": "along c"}, "Rh2": {"Vzz_1e21_V_per_m2": -1.42, "asymmetry": 0.55, "Vzz_axis": "at 51° to its shortest bond (to Rh)"}, "Rh3": {"Vzz_1e21_V_per_m2": -0.79, "asymmetry": 0.94, "Vzz_axis": "along c"}}}, "ground_state": {"method": "r²SCAN", "program": "dft", "energy_above_hull_meV_per_atom": 86, "magnetic_order": "none"}, "notes_on_the_results": {"notes": ["At Rh1, a coarser mesh of k-points changes the gradient by 7%.", "At Rh3, a coarser mesh of k-points changes the gradient by 7%.", "By Löwdin's projections, Rh1's d orbitals hold 8.21 electrons, and dxy + dx²−y² − (dxz + dyz)/2 − dz² is −0.01, with z along the axis of Vzz; Rh2's d orbitals hold 8.19 electrons, and dxy + dx²−y² − (dxz + dyz)/2 − dz² is −0.02, with z along the axis of Vzz; Rh3's d orbitals hold 8.20 electrons, and dxy + dx²−y² − (dxz + dyz)/2 − dz² is −0.03, with z along the axis of Vzz. These counts move charge from anions to cations, so they compare only between sites with like neighbours, and to about 0.03 electron. A positive imbalance makes Vzz more positive, but uneven p orbitals, which aren't counted, often outweigh it.", "At W1 and W2, a coarser mesh of k-points may change the gradient by up to a quarter, or by 0.04 × 10²¹ V/m² where it is small.", "Where the asymmetry is near 1, Vzz's sign and axis say little."]}, "run_times": {"this_property": ["r²SCAN single point with electric field gradients, 2 runs (8 atoms): 12 s (1,584 k-points) and 41 s (3,388 k-points) on 16 vCPUs (Intel Xeon).", "r²SCAN single point (8 atoms, 800 k-points): 73 s on 4 vCPUs (Intel Xeon).", "Together these used 19 vCPU-minutes."]}}